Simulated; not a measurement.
{"formula": "Ni2MnFe3(PO4)6", "space_group": "R3", "property": "orbital make-up of the electronic states", "method": {"name": "r²SCAN+U (U = 2.4 eV on Ni, 1.7 eV on Mn and 2.5 eV on Fe), with Löwdin's projections of the states", "program": "our DFT code", "known_error": "In our tests on eleven compounds of Cr to Ni, VASP's U, which acts on other orbitals than our DFT code's, gave the d states 1 to 9 points more of the valence edge, in one made the lowest empty state another band's, and moved the d states' centre up by up to 0.4 eV and the anion's p down by up to 0.6 in the five where those were compared, while another choice of orbitals often changes a share by 10 to 60% of itself."}, "notes": ["Our DFT code projects the states on free atoms' orbitals, made orthogonal by Löwdin's method, and our own script averages over energy, so counts and shares are approximate.", "A shell's centre is the mean energy of the middle 80% of its filled states, over all its element's atoms, and its marks are the means around their 10% and 90% points. Its count includes its share of the bonds, so a formally empty shell has one too.", "What a shell has below the lowest energy that is counted, as in the 2s bands of N, O and F, is left out, so its count can be short.", "Energies are from the Fermi level, and states are counted down to −12 eV. A shell may have gaps between its marks, so its centre is a mean and needn't be a level. Weight in a distant band can pull a mark far out, and the centre too.", "The U lowers the filled states of the shell that it acts on and raises the empty ones, so these figures depend on its size.", "Densities of states are of both spins, and are converged to about 5%, except beside narrow peaks and in dips. Those at the Fermi level are averaged over about 0.1 eV, so beside a steep edge they take in its tail.", "The rest of the states lies in shells that aren't named, such as most elements' outer s, or in no orbital, as between the atoms. Most metals' empty p shells aren't projected on, so their neighbours' counts and shares take in part of that weight.", "The remaining notes are on the crystal's structure and ground state.", "A non-collinear magnetic order, of which none was calculated, may be lower.", "r²SCAN+U can choose the wrong magnetic order, or give one to a crystal that really has none."], "caution": "The crystal's structure or ground state is in some doubt; see the notes after the results.", "values": {"filled_shells": {"Ni 3d": {"electrons_per_atom": 8.1, "centre_eV": -2.88, "lower_mark_eV": -5.5, "upper_mark_eV": -1.4}, "Mn 3d": {"electrons_per_atom": 4.8, "centre_eV": -4.49, "lower_mark_eV": -7.1, "upper_mark_eV": -1.5}, "Fe 3d": {"electrons_per_atom": 5.6, "centre_eV": -5.76, "lower_mark_eV": -7.8, "upper_mark_eV": -1.9}, "P 3p": {"electrons_per_atom": 1.0, "centre_eV": -5.27, "lower_mark_eV": -7.3, "upper_mark_eV": -2.4}, "O 2p": {"electrons_per_atom": 5.1, "centre_eV": -3.1, "lower_mark_eV": -7.1, "upper_mark_eV": -0.6}}, "states_at_the_fermi_level_per_eV_per_atom": 0.24, "mean_states_per_eV_per_atom_in_ranges_from_the_fermi_level": {"−1.5 to 0 eV": 0.71, "−0.3 to 0 eV": 0.39, "0 to 0.3 eV": 0.091, "0 to 1.5 eV": 0.018}, "shares_at_the_fermi_level_percent": {"O 2p": 86, "Fe 3d": 9, "Ni 3d": 2, "the rest": 2}, "states_at_the_fermi_level_per_eV_per_atom_of_its_element": {"Ni 3d": 0.077, "Mn 3d": 0.029, "Fe 3d": 0.26, "P 3p": 0.003, "O 2p": 0.31}}, "structure": {"cell": {"a": 8.494, "c": 20.308}, "sites": [["Ni", "3a", 0, 0, -0.0004], ["Ni", "3a", 0, 0, 0.4993], ["Mn", "3a", 0, 0, 0.6416], ["Fe", "3a", 0, 0, 0.1434], ["Fe", "3a", 0, 0, 0.3572], ["Fe", "3a", 0, 0, 0.8561], ["P", "9b", 0.002, 0.293, 0.7491], ["P", "9b", 0.0015, 0.7038, 0.2513], ["O", "9b", 0.0024, 0.8018, 0.189], ["O", "9b", 0.0028, 0.8029, 0.3132], ["O", "9b", 0.0184, 0.2039, 0.8113], ["O", "9b", 0.0089, 0.831, 0.9255], ["O", "9b", 0.0238, 0.1874, 0.4256], ["O", "9b", 0.1478, 0.4746, 0.3539], ["O", "9b", 0.168, 0.484, 0.739], ["O", "9b", 0.1743, 0.6832, 0.244]], "relaxed_in": "r²SCAN+U (U = 2.4 eV on Ni, 1.7 eV on Mn and 2.5 eV on Fe)", "starting_structure": "a calculated one from the Materials Project"}, "ground_state": {"method": "r²SCAN+U", "program": "our DFT code", "energy_above_hull_meV_per_atom": 45, "magnetic_order": "ferromagnetic", "kind_of_order_is_decided_in_this_method": false}, "notes_on_the_results": {"notes": ["Within 1.5 eV of the Fermi level the density of states, per eV and atom and averaged over about 0.1 eV, is highest (1.17) at −0.60 eV. It stays above half of that from −0.93 to −0.28 eV. Within 1.5 eV of the Fermi level it is lowest (0.000) at +0.95 eV.", "The remaining notes are on the crystal's structure and ground state.", "The magnetic order is undecided, since the lowest states are too close to rank with confidence.", "The electrons with a U may settle in several states, and this is the lowest that a search found in this cell.", "The ground state's Fermi level lies about 0.1 eV below a gap of about 1.7 eV, with 1 hole between them for every 36 atoms. A functional without exact exchange, or a high symmetry, can spread out a carrier that the real crystal traps.", "The crystal comes out as a metal with its U, which suits insulators: a U favours moments, and an order of charges or orbitals that would open a gap can be missed."]}, "run_times": {"this_property": ["Our DFT code, r²SCAN+U single point with density of states (36 atoms, 5×5×5 k-mesh, 10×10×10 k-mesh for the density of states, spin-polarised): 16 min on 16 vCPUs (AMD EPYC)."]}}